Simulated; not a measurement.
{"formula": "ScTiNb", "space_group": "P4/nmm", "property": "relaxed structure and formation energy", "method": {"name": "r²SCAN", "program": "dft", "known_error": "On alloys and other crystals with few anions or none in our tests, it missed measured formation enthalpies by 0.05 eV per atom and volumes by 1.5% on average. Its competing phases and elements may have used any of our builds. Put on one zero, their energies agreed within 0.13 meV per atom in nine of ten, but about one magnetic run in fifty ended in another state."}, "notes": ["A learned potential took the relaxation's first steps, and DFT finished it. No distortion of lower symmetry was looked for, except any that an order of spins or orbitals brings, so the crystal may be unstable against one.", "The hull is built from a list of measured and predicted phases of these elements, in the same method. Most of those were relaxed by a learned potential and then loosely by DFT, which in a few left the potential's cell as it was.", "In our tests the cohesive energies of 22 transition metals missed by 0.4 eV per atom on average, and a compound carries its elements' errors in proportion.", "The states at the Fermi level are averaged over about 0.1 eV.", "Our list of phases has no other structure of this formula, so none was compared.", "r²SCAN can give a metal moments that are too large, or that the real one lacks, and can choose the wrong order."], "caution": "Some of these results are doubtful; see the notes after them.", "values": {"formation_energy_eV_per_atom": 0.062, "energy_above_hull_meV_per_atom": 62, "cohesive_energy_eV_per_atom": 4.99, "band_gap_eV": 0.0, "states_at_fermi_level_per_eV_per_atom": 0.87, "unenhanced_sommerfeld_coefficient_mJ_per_K2_per_mol_of_atoms": 2.06, "density_g_per_cm3": 5.06, "volume_Å3_per_atom": 20.32, "magnetic_order": "antiferromagnetic", "kind_of_order_is_decided_in_this_method": true, "net_moment_μB_per_formula_unit": 0.0, "dimensions_of_bonding": 3, "is_polar": false, "nearest_neighbours_Å": {"Ti–Nb": 2.82, "Sc–Ti": 3.04}, "neighbours": {"Sc": "4 Ti at 3.04 Å, 8 Sc (4 at 3.35 and 4 at 3.40 Å) and 1 Nb at 3.42 Å", "Ti": "5 Nb (4 at 2.82 and 1 at 3.10 Å), 4 Sc at 3.04 Å and 4 Ti at 3.35 Å", "Nb": "5 Ti (4 at 2.82 and 1 at 3.10 Å), 8 Nb (4 at 2.85 and 4 at 3.35 Å) and 1 Sc at 3.42 Å"}, "lowest_mixture_of_other_formulas": [{"formula": "Nb", "share_of_atoms": 0.333}, {"formula": "Sc", "share_of_atoms": 0.333}, {"formula": "Ti", "share_of_atoms": 0.333}], "energy_above_that_mixture_meV_per_atom": 62}, "structure": {"origin_choice": 2, "cell": {"a": 3.35, "c": 10.865}, "sites": [["Sc", "2c", 0.25, 0.25, 0.1123], ["Ti", "2c", 0.25, 0.25, 0.713], ["Nb", "2c", 0.25, 0.25, 0.4274]], "relaxed_in": "r²SCAN", "before_relaxation": {"source": "a calculated one from the Alexandria database", "space_group": "P4/nmm", "origin_choice": 2, "cell": {"a": 3.324, "c": 10.89}, "sites": [["Sc", "2c", 0.25, 0.25, 0.1086], ["Ti", "2c", 0.25, 0.25, 0.7136], ["Nb", "2c", 0.25, 0.25, 0.427]]}}, "notes_on_the_results": {"notes": ["The formation energy is relative to hcp Sc (ferromagnetic in r²SCAN, unlike the real metal; the moments lower that metal by about 40 meV per Sc atom), ω-Ti (lower in r²SCAN than its usual form) and bcc Nb.", "In its magnetic order, a distortion strains the crystal by up to 0.4%, which is averaged out in the structure that is given."]}, "run_times": {"relaxation_and_ground_state": ["The learned potential PET-MAD, first guess at the structure, which DFT may not use (6 atoms): 10 s on 4 vCPUs (AMD EPYC).", "r²SCAN single point, 9 runs: from 7 s (6 atoms, 256 k-points, light settings) to 32 s (12 atoms, 128 k-points, spin-polarised, light settings) on 4 vCPUs (AMD EPYC), summing to 3.1 min.", "r²SCAN single point, 3 runs (spin-polarised): from 10 s (12 atoms, 384 k-points) to 29 s (24 atoms, 64 k-points, light settings) on 16 vCPUs (AMD EPYC), summing to 52 s.", "r²SCAN relaxation, 2 runs (spin-polarised): 8 s (6 atoms, 324 k-points, 5 steps) and 13 s (12 atoms, 192 k-points, 6 steps) on 16 vCPUs (AMD EPYC).", "r²SCAN single point with band energies (12 atoms, 384 k-points, bands at 158 k-points, spin-polarised): 25 s on 16 vCPUs (AMD EPYC).", "Together these used 39 vCPU-minutes."]}}